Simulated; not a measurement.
{"step": "MoO2Br2* + AlH3* → AlH3Br* + MoO2Br*", "face": "Mo(110)", "about": "Part of a network of reactions for the thermal atomic layer deposition of Mo on itself. The slab was cut from the crystal at rev-vdW-DF2's lattice (a = 3.149 Å), and is 6.7 Å thick, with its lowest 50% of atoms held. In rev-vdW-DF2's tests of this slab with Cl, CO and an adatom, a finer k-mesh than the energies' moved an energy of adsorption by up to 0.03 eV (1.5%), a wider cell (where the site was the same) by 0.02 eV (0.8%), and more held layers by 0.02 eV (0.9%), where the percentages are of those energies' mean size. ", "method": "Plane-wave PAW DFT in our DFT code. rev-vdW-DF2 made the structures and vibrations, from starts that learned potentials proposed, and r²SCAN+rVV10, optB88-vdW and RPBE are single points on those structures. optB88-vdW is close kin to rev-vdW-DF2, so their agreement shows little, and RPBE has no dispersion, so it binds large fragments too weakly. A star marks what is adsorbed. Each fragment is alone in its cell on a clean face, where a film that grows is crowded and rough. Energies are electronic, with no zero-point energy unless they say so. The slab is Mo64, with its lowest 32 atoms held, in a cell of 1.12 nm² by 25 Å, with a dipole correction. Its k-mesh is 2×2 shifted for structures and 3×3 for energies, which are extrapolated from a Gaussian smearing of 0.2 eV. Each energy had a search for lower electronic states. rev-vdW-DF2's also tested for a magnet, and the other methods have spin only where it found one. Wavenumbers are with the slab held still, so by the reduced mass the stretch of a bond to one of its atoms is too low, by up to about half where that atom is much the lighter. Reactants and products are each at their lowest found, and apart, from runs that aren't among those timed here. For a metal complex that any cycle doses, a whole silane, H2, O2, O3 and N2O, that is only among the forms in which it lands from the gas. Atoms count as bonded within 1.22 times the sum of their covalent radii plus 0.1 Å, and hollows of different stacking aren't told apart.", "search": "The learned potential PET-MAD began 36 scans and 80 guesses with the bonds half made, and refined the lowest, which it also tried at 24 other places. Another learned potential climbed from 32 copies of the lowest tops. DFT tried 1 of the lowest paths, and a lower one may exist. Moves between sites and conformers are taken to be faster than the step. One calculator jumped between all these structures, which is the likely cause of any warning on its trajectory's energy.", "known_errors": ["Against 15 barriers of small molecules on Ru, Rh, Ir and NiAl, derived from measurements (three are those of functionals that match molecular beams, one of them RPBE), the mean absolute error was 0.41 eV (46% of the mean size) in rev-vdW-DF2, 0.50 (55%) in r²SCAN+rVV10, 0.35 (39%) in optB88-vdW and 0.16 (18%) in RPBE. On average rev-vdW-DF2 put the 7 from the gas 0.56 eV (77%) too low, the 5 splittings on the surface 0.29 eV (31%) too low and the 3 recombinations 0.28 eV (22%) too high. In rev-vdW-DF2, 29 differences between them of over 0.2 eV (0.87 on average) were 58% off, and 86% had the right sign. So rev-vdW-DF2 missed our pass mark (0.2 eV and 25%, with differences under 50% off and 85% right in sign). RPBE met it. Trends between faces are barely tested. No measured case had a halogen, a precursor or a large ligand, or was on Mo or a silicide.", "In all 26 whole reactions that were checked against tabulated enthalpies (of metal halides, carbonyls and RuO₄), all four methods put the way from the gaseous precursor to the film too far uphill, by a mean 1.6 to 1.9 eV a molecule (47% to 57% of the mean size). Their spread doesn't show this error, and how it's shared among the steps is unknown.", "A random 162 steps were searched again on PET-MAD alone, about three times as hard and from another seed. In rev-vdW-DF2 its top was over 0.1 eV lower (about 14% of a typical barrier) in 24, and that much higher in 11. Only 10 of the lower ones were converged saddles that lead to the products, and those were at most 0.5 eV lower.", "As a test of the program alone, VASP made r²SCAN+rVV10 single points on the same structures for 1099 steps of smaller fragments without spin. Its barriers differed from our DFT code's by a mean 0.004 eV (0.6% of their mean size), and by at most 0.03."], "outcome": "On the lowest proposed path DFT couldn't converge this step's saddle, so the barrier is only an estimate, which may be too high or too low. The top is no stationary point: DFT relaxed it with its reacting coordinates held where PET-MAD's path was highest, and with springs on any other bond within the adsorbate that was about to part. Its distances from the slab were held too, as a first relaxation slid away from that point or was otherwise unsound. ", "reaction_energy_eV": {"rev-vdW-DF2": 0.1, "r²SCAN+rVV10": 0.03, "optB88-vdW": 0.12, "RPBE": 0.04, "range": "0.09 eV, of values near zero (0.09 eV without RPBE)", "signs": "too near zero to tell"}, "in_rev-vdW-DF2": {"apart": {"MoO2Br2*": "Mo to 4 Mo; Br to 3 Mo; Br to 2 Mo; O to 2 Mo; O to 3 Mo", "AlH3*": "Al to 3 Mo; H to 1 Mo (×2)", "AlH3Br*": "Al to 3 Mo; Br to 3 Mo; H to 3 Mo; H to 1 Mo", "MoO2Br*": "Mo to 4 Mo; Br to 1 Mo; O to 3 Mo (×2)"}, "at_the_top": {"bonds_to_the_slab_Å": {"Mo1–Mo(s)": [2.44, 2.56, 2.73, 2.87], "Br2–Mo(s)": [2.67, 2.81], "O4–Mo(s)": [2.1, 2.13, 2.13], "O5–Mo(s)": [2.09, 2.12, 2.13], "Al6–Mo(s)": [2.54, 2.56, 2.66], "H7–Mo(s)": [1.97], "H8–Mo(s)": [1.9], "H9–Mo(s)": [1.9]}, "own_bonds_Å": {"Mo1–Br2": 2.75, "Mo1–Br3": 2.52, "Mo1–O4": 2.2, "Mo1–O5": 2.25, "Al6–H7": 1.73, "Al6–H8": 1.76, "Al6–H9": 1.73}, "bader_charge_e": -2.44, "bader_charges_e": {"Mo1": 0.86, "Br2": -0.48, "Br3": -0.53, "O4": -1.11, "O5": -1.11, "Al6": 1.8, "H7": -0.65, "H8": -0.6, "H9": -0.62}, "work_function_eV": {"clean": 4.84, "with_it": 4.83}, "d_band_centre_of_the_bonded_atoms_when_clean_eV": -0.21, "largest_move_of_a_slab_atom_Å": 0.16, "wavenumbers_cm-1": "1 26 40 81 116 133 138 163 181 218 237 302 305 335 352 368 377 420 450 459 479 909 990 1058 1278 1329 1350", "structure_Å": "Mo1 0.00 0.00 1.86; Br2 -0.02 2.70 2.38; Br3 0.00 -1.76 3.66; O4 -2.13 -0.29 1.41; O5 2.15 0.49 1.39; Al6 -1.37 -4.50 1.94; H7 -1.69 -6.19 2.05; H8 -2.87 -3.57 1.92; H9 0.29 -4.02 1.86; Mo(s) -0.90 -1.30 -0.01; Mo(s) -1.84 1.33 0.10; Mo(s) 1.79 -1.16 0.15; Mo(s) 0.91 1.52 0.00; Mo(s) -0.08 3.98 0.04; Mo(s) -3.64 -1.10 0.14; Mo(s) 3.62 1.35 0.14; Mo(s) -2.85 -3.66 0.02; Mo(s) -1.84 -6.34 0.09; Mo(s) 0.07 -3.76 -0.01"}}, "doubts": ["Some of these results are doubtful; see the notes after them."], "notes_on_the_results": {"doubts": ["AlH3Br* is 0.43 eV higher in rev-vdW-DF2 in the lowest pose found with no bond past the usual limit."]}, "run_times": ["a search for a fragment's poses with the learned potential PET-MAD (69 atoms): 492 s on 16 vCPUs (AMD EPYC).", "a search for a step's saddles with the learned potential PET-MAD (73 atoms): 2,487 s on 16 vCPUs (Intel Xeon).", "rev-vdW-DF2 search for a saddle and its ends in our DFT code, with the learned potential PET-MAD choosing the steps, 2 runs (73 atoms): 1,017 to 1,059 s each on 16 vCPUs (AMD EPYC, Intel Xeon).", "rev-vdW-DF2 relaxation of a slab in our DFT code (64 atoms): 29 s on 16 vCPUs (AMD EPYC).", "rev-vdW-DF2 single point on a slab in our DFT code, with a search for lower electronic states, 3 runs (64 to 73 atoms): 20 to 446 s each on 16 vCPUs (AMD EPYC, Intel Xeon).", "r²SCAN+rVV10 single point on a slab in our DFT code, with a search for lower electronic states, 2 runs (64 to 73 atoms): 142 to 166 s each on 16 vCPUs (AMD EPYC).", "optB88-vdW single point on a slab in our DFT code, with a search for lower electronic states, 2 runs (64 to 73 atoms): 41 to 178 s each on 16 vCPUs (AMD EPYC, Intel Xeon).", "RPBE single point on a slab in our DFT code, with a search for lower electronic states, 2 runs (64 to 73 atoms): 45 to 52 s each on 16 vCPUs (AMD EPYC).", "searches for saddles and their ends with a learned potential, and not DFT (73 atoms): 23 s on one shared H100.", "rev-vdW-DF2 relaxation of a held top in our DFT code, with the learned potential PET-MAD choosing the steps (73 atoms): 123 s on 16 vCPUs (Intel Xeon).", "rev-vdW-DF2 force constants of an adsorbate by finite differences in our DFT code, 2 runs (73 atoms): 317 to 408 s each on 16 vCPUs (AMD EPYC)."]}